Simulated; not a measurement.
{"formula": "La2CdO2S2", "space_group": "P4_2/nmc", "property": "relaxed structure and formation energy", "method": {"name": "r²SCAN", "program": "dft", "known_error": "On compounds other than oxides and halides in our tests, it missed measured formation enthalpies by 0.06 eV per atom and volumes by 1.6% on average. Its competing phases and elements may have used any of our builds. Put on one zero, their energies agreed within 0.13 meV per atom in nine of ten, but about one magnetic run in fifty ended in another state."}, "notes": ["A learned potential took the relaxation's first steps, and DFT finished it. No distortion of lower symmetry was looked for, except any that an order of spins or orbitals brings, so the crystal may be unstable against one.", "The hull is built from a list of measured and predicted phases of these elements, in the same method. Most of those were relaxed by a learned potential and then loosely by DFT, which in a few left the potential's cell as it was.", "Our list of phases has no other structure of this formula, so none was compared.", "The gap in r²SCAN is typically 20 to 30% too narrow, by our tests."], "values": {"formation_energy_eV_per_atom": -2.677, "energy_above_hull_meV_per_atom": 26, "cohesive_energy_eV_per_atom": 5.61, "band_gap_eV": 2.91, "gap_is_direct": true, "least_direct_gap_eV": 2.91, "density_g_per_cm3": 5.56, "volume_Å3_per_atom": 20.76, "magnetic_order": "none", "dimensions_of_bonding": 3, "is_polar": false, "nearest_neighbours_Å": {"La–O": 2.35, "Cd–S": 2.58}, "neighbours": {"La": "4 O (2 at 2.35 and 2 at 2.37 Å) and 4 S at 3.28 Å", "Cd": "4 S at 2.58 Å [CdS₄ tetrahedron, angles 102 to 113°]", "O": "4 La (2 at 2.35 and 2 at 2.37 Å)", "S": "2 Cd at 2.58 Å (102° apart) and 4 La at 3.28 Å"}, "shortest_distances_of_other_pairs_Å": {"La–La": 3.79, "La–Cd": 3.84}, "lowest_mixture_of_other_formulas": [{"formula": "La2O2S", "space_group": "P-3m1", "share_of_atoms": 0.714, "formation_energy_eV_per_atom": -3.46, "structure_is_from": "the Materials Project"}, {"formula": "CdS", "space_group": "P6_3mc", "share_of_atoms": 0.286, "formation_energy_eV_per_atom": -0.81, "structure_is_from": "the Materials Project"}], "energy_above_that_mixture_meV_per_atom": 26}, "structure": {"origin_choice": 2, "cell": {"a": 4.002, "c": 18.142}, "sites": [["La", "4d", 0.25, 0.25, 0.0693], ["Cd", "2a", 0.75, 0.25, 0.75], ["O", "4c", 0.75, 0.25, 0.5011], ["S", "4d", 0.25, 0.25, 0.3396]], "relaxed_in": "r²SCAN", "before_relaxation": {"source": "a calculated one, made by putting other elements into a structure from the Materials Project or the Crystallography Open Database and relaxing it with the learned potential PET-OMat", "space_group": "P4_2/nmc", "origin_choice": 2, "cell": {"a": 4.013, "c": 18.295}, "sites": [["La", "4d", 0.25, 0.25, 0.0688], ["Cd", "2a", 0.75, 0.25, 0.75], ["O", "4c", 0.75, 0.25, 0.5009], ["S", "4d", 0.25, 0.25, 0.3404]]}}, "notes_on_the_results": {"notes": ["Through its 4 O and 4 S, La shares faces with 4 La, edges with 4 La and 2 Cd, and corners with 4 La and 4 Cd. Through its 4 S, Cd shares edges with 4 La, and corners with 8 La and 4 Cd (Cd–S–Cd 102°).", "The formation energy is relative to double hcp La, hcp Cd, O₂ molecules and orthorhombic S₈.", "No moments survive from a start with parallel spins.", "The band gap is direct, at Γ."]}, "run_times": {"relaxation_and_ground_state": ["The learned potential PET-MAD, first guess at the structure, which DFT may not use (14 atoms): 13 s on 4 vCPUs (Intel Xeon).", "r²SCAN single point, 2 runs (14 atoms): 12 s (32 k-points, spin-polarised) and 14 s (128 k-points) on 4 vCPUs (Intel Xeon).", "r²SCAN relaxation (14 atoms, 32 k-points, 5 steps): 15 s on 4 vCPUs (Intel Xeon).", "r²SCAN single point with band energies, 2 runs (14 atoms, 32 k-points): 8 s (bands at 3 k-points) and 18 s (bands at 39 k-points) on 4 vCPUs (Intel Xeon).", "Together these used 5.3 vCPU-minutes."]}}